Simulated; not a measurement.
{"formula": "BaLaAl4", "space_group": "F-43m", "property": "optical response and colour of a metal", "method": {"name": "r²SCAN", "program": "dft", "known_error": "In our tests on 21 metals, its reflectance near 633 nm missed the measured one by 4 percentage points in the median, but by 19 to 28 in copper, TiN and AuAl₂, and in an earlier test by 38 in VN."}, "notes": ["The spectrum is that of independent particles, without local fields or spin–orbit coupling. The free electrons' damping isn't calculated, but taken as 0.1 eV. The transitions between bands are smeared by 0.1 eV, and their lifetimes, which would smooth peaks and dips, are left out.", "A reflectance is a flat surface's at normal incidence, and the colour is that of its mirror reflection in daylight. They and ε are means over polarisations. The film is free-standing and has that mean ε, and the sunlight is AM1.5G. The sphere is far smaller than the wavelength, and a value for a range is a mean over photon energy. The dip is the lowest clear local minimum from 390 to 750 nm, and its place is only rough.", "r²SCAN misplaces the f levels of La, so the transitions from or to them are unreliable.", "The lowest plasmon is taken as the first energy at which ε₁ rises through zero with an ε₂ under 2, or under 5 if that zero is sharp. The strongest peak of energy loss can lie far higher. Over 8 eV ε₁ often grazes zero, so the plasmon can be many eV wide, and another zero could have counted. Its energy hasn't been tested against measurement."], "values": {"unscreened_plasma_energy_of_free_electrons_eV": 4.26, "lowest_plasmon_eV": 11.95, "interband_onset_eV": null, "reflectance_percent": {"450 nm": 58, "550 nm": 57, "633 nm": 59, "650 nm": 60}, "permittivity_at_633_nm": {"ε1": -5.0, "ε2": 19}, "dip_in_reflectance": {"wavelength_nm": 410, "reflectance_percent": 54}, "interband_ε2": {"0.5 eV": 63, "0.75 eV": 78, "1 eV": 44, "1.25 eV": 38, "1.5 eV": 32, "2 eV": 19, "3 eV": 14, "5 eV": 5.7}, "plasmonic_quality_−ε1/ε2_at_633_nm": 0.26, "colour_CIELAB": {"L*": 81, "a*": -1, "b*": 0, "C*": 1}, "sunlight_absorbed_by_an_opaque_piece_percent": 36, "daylight_through_a_10_nm_film_percent": 21, "absorption_of_a_small_sphere_in_water_um2_per_um3": {"400 to 700 nm": 15, "700 to 1350 nm": 4.2}, "mean_interband_ε2_from_800_to_2500_nm": 51}, "structure": {"cell": {"a": 8.289}, "sites": [["Ba", "4a", 0, 0, 0], ["La", "4c", 0.25, 0.25, 0.25], ["Al", "16e", 0.6244, 0.6244, 0.6244]], "relaxed_in": "r²SCAN", "starting_structure": "a calculated one from the Alexandria database"}, "ground_state": {"method": "r²SCAN", "program": "dft", "energy_above_hull_meV_per_atom": 56, "magnetic_order": "none"}, "notes_on_the_results": {"notes": ["The mean ε₁ first rises through zero at 0.53 eV, but with an ε₂ of 78 that is too damped to count as a plasmon. The lowest zero that is sharp, or has little loss, is the plasmon at 11.95 eV.", "Up to 8 eV, the mean ε₂ of the transitions between bands has a local peak of 80 at 0.7 eV. It is already over 1 at 0.3 eV, the lowest energy that is looked at, so no onset is given. A clear window, in which it stays under 1 just above the plasmon, is looked for only where the plasmon lies under 5 eV.", "The absorption of a small sphere of it in water has no strong, clear peak between 0.5 and 5 eV, but rises to 68 μm² per μm³ by 5 eV. The sphere's plasmon needs ε₁ near −3.5 and a small ε₂."]}, "run_times": {"this_property": ["r²SCAN single point with independent-particle optics (6 atoms, 432 k-points, 76 bands, k·p interpolation between the k-points): 32 s on 4 vCPUs (AMD EPYC)."]}}